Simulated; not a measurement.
{"formula": "PtGe2", "space_group": "Pnnm", "property": "core-level shift in X-ray photoemission", "of": {"line": "Pt 4f", "reference": "platinum, in space group 225"}, "method": {"name": "r²SCAN without spin–orbit coupling, with a core electron lifted to the Fermi level on one atom in a supercell of 24 atoms, and the valence electrons relaxed (ΔSCF). Our own script subtracts the reference crystal's result", "program": "VASP 6.6.1", "known_error": "In our tests on 43 lines of metals it missed the measured shifts by 0.3 eV on average, and Pd's and Pt's in intermetallics were about 0.6 too high."}, "notes": ["A positive shift is a higher binding energy than the reference's. The initial-state part is from the level's depth in the ground state, and the screening part is positive where the hole is screened less well than in the reference. Satellites, vibrations and surfaces are left out.", "The level's depth is from the crystal's own cell, and the screening part from two runs of the supercell with the same settings, with the hole and without. There the hole's atom is a species of its own, and the others may have softer PAW files.", "The reference was calculated at its measured structure."], "caution": "The crystal's structure or ground state is in some doubt; see the notes after the results.", "structure": {"cell": {"a": 5.763, "b": 6.227, "c": 2.961}, "sites": [["Pt", "2a", 0, 0, 0], ["Ge", "4g", 0.1679, 0.3731, 0]], "relaxed_in": "r²SCAN", "starting_structure": "a measured one from the Crystallography Open Database"}, "values": {"binding_energy_from_the_fermi_level_eV": 72.19, "binding_energy_shift_eV": 1.12, "initial_state_part_eV": 0.49, "screening_part_eV": 0.63, "counted_from": "the Fermi level", "reference_counted_from": "the Fermi level"}, "ground_state": {"method": "r²SCAN", "program": "our DFT code", "energy_above_hull_meV_per_atom": 16, "magnetic_order": "none"}, "notes_on_the_results": {"notes": ["The remaining notes are on the crystal's structure and ground state.", "Learned potentials relaxed some other structures of this formula and put them higher, and DFT didn't calculate them, so one may still be lower."]}, "run_times": {"this_property": ["VASP, r²SCAN ground state with its core levels, 2 runs: 17 s (1 atom, 24×24×24 k-mesh) and 2.9 min (6 atoms, 882 k-points) on 16 vCPUs (AMD EPYC).", "VASP, r²SCAN ΔSCF core-level binding energy from a ground state and a core-hole run, 2 runs (4×4×4 k-mesh): 3.9 min (24 atoms) and 4.8 min (27 atoms) on 16 vCPUs.", "Together these used 3.2 vCPU-hours.", "Its runs, timed or not, include those on its reference."]}}